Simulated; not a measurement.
{"material": "P2₁/m ZrTe₃(001) on P-3m1 Ta₂C(01-11)", "family": "joints between two conductors", "design": {"substrate": "Ta2C", "film": "ZrTe3", "fit": 1}, "method": "One abrupt interface between two stoichiometric slabs in vacuum, at 0 K, with the film strained to the substrate. Indices are on the axes of each space group's standard setting. Each crystal was relaxed beforehand in r²SCAN+rVV10 in VASP. The learned potential PET-MAD ranked its faces and endings, and with D3 chose the arrangement, and but for magnetic metals and some other magnets set the film's thinning and inner displacements and each slab's far face, which DFT holds as they are. r²SCAN+rVV10 in our DFT code (PAW, 480 eV, dipole correction) relaxed up to 6 Å on each side of the interface, and the same atoms of each slab alone, for up to three pairs of endings. The values are those of the pair with the highest work of separation less the cost of its two cuts, which is the potential's less what the bare slabs gain in DFT.", "check_against_measurements": {"summary": "The works were compared with published values for 30 pairs. The 6 pairs of solid elements, whose values rest on estimated surface energies, were 0.27 J/m² off (root mean square), but the 24 of a metal on a carbide, nitride or boride, mostly measured as liquid drops and then raised by 28% (the median by which the solid metals' calculated surface energies exceed their liquids' measured surface tensions), were 1.3 J/m² too high on average, and their differences hardly beat predicting none (1.15 against 1.26 J/m²). The work functions of 41 faces, nearly all of elements, were 0.31 eV off, and 0.11 eV too low on average. Works between other compounds, and the distance, are unchecked. About a fifth of the library was added after this comparison: most of its magnets, ordered alloys and semimetals, every crystal of over 24 atoms, and those with Pr, Nd or a noble gas.", "properties": {"work of separation": {"bar": "missed, with an error in a change of 1.18 J/m², against a bar of 0.45 and 1.44 for predicting no change", "least_change_taken_as_resolved": "1.45 J/m²"}, "contact potential": {"bar": "missed, with an error in a change of 0.41 eV, against a bar of 0.30 and 0.82 for predicting no change", "least_change_taken_as_resolved": "0.45 eV"}}}, "warnings": ["Nothing tests how far the two crystals would react in time, or whether this interface could be grown. Other faces, endings or oxygen contents can give very different values."], "substrate": {"formula": "Ta2C", "space_group": "P-3m1", "lattice_lengths_A": [3.103, 3.103, 4.935], "face": "(01-11)", "cells_in_the_ending": 1, "outer_planes_before_relaxing": "TaC, Ta at 0.4 Å, TaC at 2.5 Å, Ta at 2.7 Å", "on_the_relaxed_bare_face": "each element's outermost atom lies at a depth of 0.0 Å for C and 0.1 Å for Ta", "bare_work_function_eV": 4.57}, "film": {"formula": "ZrTe3", "space_group": "P2_1/m", "lattice_lengths_A": [5.916, 3.972, 10.22], "face": "(001)", "cells_in_the_ending": 1, "outer_planes_before_relaxing": "Te₂, Zr at 1.7 Å, Te at 2.9 Å", "on_the_relaxed_bare_face": "each element's outermost atom lies at a depth of 0.0 Å for Te and 1.7 Å for Zr", "note": "The lattice lengths are the unstrained crystal's, and the bare levels the strained film's.", "bare_work_function_eV": 4.95}, "fit": "3 cells of ZrTe₃(001) on 4 of Ta₂C(01-11), with [1-10] along [10-1-1], in 69.7 Å² and 108 atoms; the film is strained by +2.5% and −3.5% in the plane and +1.0% along its normal", "values": {"work_of_separation_J_per_m2": 1.48, "shortest_distance_across_A": 2.81, "contact_potential_eV": 0.39}, "standard_errors": {}, "definitions": {"work_of_separation_J_per_m2": "The energy to part the interface into two relaxed slabs, with the film still strained.", "shortest_distance_across_A": "The shortest distance between an atom of the substrate and one of the film.", "contact_potential_eV": "The film's work function less the substrate's, on the bare faces that join."}, "search": ["the learned potential PET-MAD, with D3's dispersion, relaxed 32 placings, and has a work of separation of 1.72 J/m² for this one", "Ta₂C ends, before relaxing and in one cell of its face, in TaC, Ta at 0.4 Å, TaC at 2.5 Å, Ta at 2.7 Å", "ZrTe₃ ends, before relaxing and in one cell of its face, in Te₂, Zr at 1.7 Å, Te at 2.9 Å"], "other_endings": [], "bonding": "shortest distance across 2.81 Å (Te–Ta, the film's atom first); contacts within 1.17 times their covalent radii and 0.7 Å of both atoms' shortest: Te–Ta 17.2 per nm² at 2.81–3.37 Å", "structure": {"cell_A": [[4.654, 5.619, 0.0], [-7.757, 5.619, 0.0], [0.0, 0.0, 43.2]], "symbols": "Ta C Ta Ta C Ta Ta C Ta Ta C Ta Ta C Ta Ta C Ta Ta C Ta Ta C Ta Ta C Ta Ta C Ta Ta C Ta Ta C Ta Ta C Ta Ta C Ta Ta C Ta Ta C Ta Ta C Ta Ta C Ta Ta C Ta Ta C Ta Te Te Zr Te Te Zr Te Te Te Te Zr Te Te Zr Te Te Te Te Zr Te Te Zr Te Te Te Te Zr Te Te Zr Te Te Te Te Zr Te Te Zr Te Te Te Te Zr Te Te Zr Te Te", "substrate_atoms": 60, "positions_from_the_learned_potential_A": [[-1.55, 6.68, 7.06], [-6.2, 5.23, 7.01], [-3.1, 9.36, 7.31], [-6.21, 5.38, 9.32], [-3.1, 9.48, 9.43], [-1.55, 7.95, 9.61], [-3.1, 9.72, 11.62], [-1.55, 8.19, 11.81], [-3.1, 6.66, 11.99], [-1.55, 8.42, 14.0], [-3.1, 6.88, 14.15], [-3.1, 10.98, 14.31], [-3.11, 7.01, 16.28], [-4.66, 5.54, 16.56], [-1.57, 9.71, 16.71], [1.55, 6.68, 7.06], [-3.1, 5.23, 7.01], [-4.65, 3.74, 7.31], [-3.1, 5.38, 9.32], [-4.65, 3.86, 9.43], [-3.1, 2.33, 9.61], [-4.65, 4.1, 11.62], [-3.1, 2.57, 11.81], [-0.0, 6.66, 11.99], [-3.09, 2.8, 14.0], [0.0, 6.89, 14.17], [-4.66, 5.36, 14.32], [0.0, 7.04, 16.29], [-1.55, 5.58, 16.53], [-3.11, 4.09, 16.7], [-4.65, 6.68, 7.06], [3.1, 5.23, 7.01], [1.55, 3.74, 7.31], [3.1, 5.38, 9.32], [1.55, 3.86, 9.43], [-4.66, 7.95, 9.61], [1.55, 4.1, 11.62], [-4.65, 8.19, 11.81], [-6.21, 6.66, 11.99], [-4.66, 8.42, 14.01], [-6.21, 6.89, 14.17], [1.55, 5.36, 14.32], [-6.23, 7.03, 16.34], [-3.09, 11.14, 16.49], [3.1, 4.1, 16.67], [0.0, 1.06, 7.06], [0.0, 5.23, 7.01], [-1.55, 3.74, 7.31], [0.0, 5.38, 9.32], [-1.55, 3.86, 9.43], [-0.0, 2.33, 9.61], [-1.55, 4.1, 11.62], [-0.0, 2.57, 11.81], [3.1, 6.66, 11.99], [0.0, 2.8, 14.01], [-1.55, 1.27, 14.18], [-1.55, 5.35, 14.32], [-1.55, 1.4, 16.35], [1.54, 5.54, 16.5], [-0.03, 4.12, 16.77], [-1.45, 6.34, 36.19], [-4.14, 5.56, 36.16], [-2.26, 4.08, 34.45], [-0.46, 8.77, 33.33], [-2.78, 5.95, 32.24], [-5.63, 5.03, 31.12], [-3.75, 3.58, 29.42], [-0.73, 4.6, 29.35], [-2.78, 5.92, 26.0], [-5.46, 5.11, 25.94], [-3.58, 3.65, 24.24], [-0.75, 4.62, 23.13], [-4.1, 5.52, 21.96], [-1.29, 6.51, 20.96], [-0.21, 8.52, 18.9], [-2.09, 4.18, 19.32], [-0.42, 2.6, 36.19], [1.55, 7.43, 36.16], [3.42, 5.96, 34.45], [0.57, 5.02, 33.33], [-1.74, 2.21, 32.24], [0.06, 6.9, 31.12], [1.93, 5.45, 29.42], [0.3, 0.86, 29.35], [-1.74, 2.18, 26.0], [0.22, 6.98, 25.94], [2.1, 5.52, 24.24], [0.3, 0.73, 23.09], [1.53, 7.4, 22.06], [-0.26, 2.65, 21.04], [0.68, 4.91, 19.44], [3.34, 6.14, 19.25], [-2.49, 10.09, 36.19], [2.58, 3.69, 36.16], [-3.3, 7.83, 34.45], [-6.15, 6.9, 33.33], [-3.81, 9.7, 32.24], [1.09, 3.16, 31.12], [-4.79, 7.32, 29.42], [-1.76, 8.35, 29.35], [-3.81, 9.67, 26.0], [1.26, 3.23, 25.94], [-4.62, 7.39, 24.24], [-1.79, 8.39, 23.06], [2.65, 3.63, 22.04], [-2.29, 10.16, 20.75], [-6.17, 6.91, 19.23], [-3.41, 8.14, 18.84]], "relaxed_positions_A": [[-1.55, 6.68, 7.06], [-6.2, 5.23, 7.01], [-3.1, 9.36, 7.31], [-6.21, 5.38, 9.32], [-3.1, 9.48, 9.43], [-1.55, 7.95, 9.61], [-3.1, 9.72, 11.62], [-1.55, 8.19, 11.81], [-3.1, 6.66, 11.99], [-1.56, 8.44, 13.98], [-3.1, 6.89, 14.15], [-3.08, 10.97, 14.32], [-3.1, 7.04, 16.26], [-4.62, 5.6, 16.54], [-1.52, 9.77, 16.76], [1.55, 6.68, 7.06], [-3.1, 5.23, 7.01], [-4.65, 3.74, 7.31], [-3.1, 5.38, 9.32], [-4.65, 3.86, 9.43], [-3.1, 2.33, 9.61], [-4.65, 4.1, 11.62], [-3.1, 2.57, 11.81], [0.0, 6.66, 11.99], [-3.11, 2.81, 13.98], [0.0, 6.89, 14.16], [-4.65, 5.35, 14.33], [0.01, 7.05, 16.29], [-1.52, 5.61, 16.51], [-3.05, 4.11, 16.7], [-4.65, 6.68, 7.06], [3.1, 5.23, 7.01], [1.55, 3.74, 7.31], [3.1, 5.38, 9.32], [1.55, 3.86, 9.43], [-4.66, 7.95, 9.61], [1.55, 4.1, 11.62], [-4.65, 8.19, 11.81], [-6.21, 6.66, 11.99], [-4.67, 8.43, 13.98], [-6.2, 6.89, 14.15], [1.56, 5.33, 14.32], [-6.21, 7.08, 16.3], [-3.07, 11.21, 16.49], [3.13, 4.12, 16.68], [0.0, 1.06, 7.06], [0.0, 5.23, 7.01], [-1.55, 3.74, 7.31], [0.0, 5.38, 9.32], [-1.55, 3.86, 9.43], [-0.0, 2.33, 9.61], [-1.55, 4.1, 11.62], [0.0, 2.57, 11.81], [3.1, 6.66, 11.99], [-0.01, 2.82, 13.98], [-1.55, 1.26, 14.16], [-1.53, 5.33, 14.32], [-1.55, 1.42, 16.3], [1.56, 5.58, 16.48], [0.02, 4.11, 16.83], [-1.4, 6.31, 36.25], [-4.09, 5.53, 36.22], [-2.22, 4.05, 34.52], [-0.41, 8.74, 33.4], [-2.73, 5.92, 32.3], [-5.58, 5.0, 31.19], [-3.71, 3.55, 29.49], [-0.68, 4.57, 29.42], [-2.73, 5.89, 26.07], [-5.42, 5.07, 26.01], [-3.54, 3.61, 24.31], [-0.7, 4.56, 23.24], [-4.04, 5.49, 22.01], [-1.12, 6.38, 21.11], [-0.08, 8.38, 18.76], [-2.01, 4.26, 19.32], [-0.37, 2.56, 36.25], [1.59, 7.4, 36.22], [3.47, 5.92, 34.52], [0.62, 4.99, 33.4], [-1.69, 2.18, 32.3], [0.11, 6.87, 31.19], [1.98, 5.42, 29.49], [0.35, 0.82, 29.42], [-1.69, 2.15, 26.07], [0.27, 6.95, 26.01], [2.15, 5.49, 24.31], [0.33, 0.75, 23.2], [1.61, 7.38, 22.11], [-0.19, 2.63, 21.11], [0.85, 4.84, 19.49], [3.45, 6.21, 19.31], [-2.44, 10.06, 36.25], [2.63, 3.66, 36.22], [-3.25, 7.8, 34.52], [-6.1, 6.86, 33.4], [-3.76, 9.67, 32.3], [1.14, 3.12, 31.19], [-4.74, 7.29, 29.49], [-1.72, 8.32, 29.42], [-3.76, 9.64, 26.07], [1.31, 3.2, 26.01], [-4.57, 7.36, 24.31], [-1.72, 8.35, 23.11], [2.71, 3.6, 22.11], [-2.32, 10.23, 20.91], [-6.06, 6.81, 19.31], [-3.35, 8.3, 18.76]], "largest_force_eV_per_A": 0.07}, "run_times": ["structure search with the learned potential PET-MAD and D3 (108 atoms): 120 s on 16 vCPUs (AMD EPYC).", "r²SCAN+rVV10 relaxation of a slab in our DFT code, 3 runs (48 to 108 atoms): 76 to 294 s each on 16 vCPUs (Intel Xeon).", "r²SCAN+rVV10 single point of a slab in our DFT code, 3 runs (48 to 108 atoms): 84 to 560 s each on 16 vCPUs (Intel Xeon)."]}